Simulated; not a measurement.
{"formula": "SrGa2Si2O8", "space_group": "C2/c", "property": "lattice thermal conductivity", "of": {"temperature_K": 600}, "method": {"name": "the phonons' Boltzmann equation with three-phonon, four-phonon and isotope scattering, and wave-like tunnelling between branches, on forces from r²SCAN", "program": "The DFT code, phono3py 4.13 and FourPhonon 1.3, with our own scripts for the force constants", "known_error": "In our tests near 300 K, some in PBEsol, crystals that were too anharmonic for this method or had imaginary modes came out at 0.3 to 4 times the measured value."}, "notes": ["An element's sites are numbered in the order in which the structure lists them.", "Wavevectors q are in the reciprocal axes of the conventional cell.", "The remaining notes are on the crystal's structure and ground state.", "A real form can lie above another if it is made at high pressure or temperature. DFT can also misrank two forms, as r²SCAN puts rutile above anatase, and hcp Co above bcc.", "The gap in r²SCAN is typically 20 to 30% too narrow, by our tests."], "caution": "Some of these results are doubtful; see the notes after them.", "structure": {"cell": {"a": 13.253, "b": 13.169, "c": 8.504, "beta": 99.93}, "sites": [["Sr", "8f", 0.1842, 0.2463, 0.1993], ["Ga", "8f", 0.0799, 0.3735, 0.5242], ["Ga", "8f", 0.1301, 0.0713, 0.8804], ["Si", "8f", 0.0792, 0.1396, 0.508], ["Si", "8f", 0.1444, 0.4215, 0.9021], ["O", "8f", 0.0439, 0.1339, 0.9973], ["O", "8f", 0.059, 0.3743, 0.9977], ["O", "8f", 0.1076, 0.2503, 0.4405], ["O", "8f", 0.1189, 0.0647, 0.3795], ["O", "8f", 0.1356, 0.4568, 0.392], ["O", "8f", 0.1414, 0.1267, 0.6884], ["O", "8f", 0.1474, 0.3712, 0.729], ["O", "8f", 0.2503, 0.3751, 0.0061]], "relaxed_in": "r²SCAN", "starting_structure": "a measured one from the Crystallography Open Database"}, "values": {"conductivity_W_per_m_K": null}, "ground_state": {"method": "r²SCAN", "program": "dft", "energy_above_hull_meV_per_atom": 19, "magnetic_order": "none"}, "notes_on_the_results": {"notes": ["The conductivity isn't settled, since at 600 K the calculated widths of its phonons are on average 9.9% of their frequencies, and we trust this perturbation theory only up to 8%. Without four-phonon scattering, whose calculated rates are unsure once they are so high, the mean width would be 6.3%. The fitted force constants give no imaginary phonon.", "The solution itself came to 0.93 W/(m K), as a mean over directions. That and the figures below may be far off, and count as no values. In our tests, crystals that were too anharmonic mostly came out at 0.4 to 0.9 times their measured conductivities, but CuI at 4 times. The force constants were fitted to the forces in 70 randomly displaced supercells, with Born charges found by perturbation theory with r²SCAN.", "By direction, the solution came to 0.97 W/(m K) along a, 0.88 along b and 0.92 along c, and its principal values are 0.88, 0.91 and 1.00. The lowest lies along b.", "The heat capacity is 2.60 MJ/(m³ K). In displacements as large as classical thermal motion's, the cubic forces are 20% of the harmonic ones. The strongest bonds set that figure, which says little of a loosely held atom. Over all the modes, most of which carry little heat, the phonons' widths are on average 9.9% of their frequencies, and would be 6.3% without four-phonon scattering. Four-phonon collisions make 30% of the scattering of those that carry the heat.", "Half of the heat is carried by phonons below 52 cm⁻¹, and nine tenths below 273, in a spectrum that reaches 1100 and whose widest gap runs from 681 to 900. Half is carried by free paths of over 1.7 nm, in modes that hold 0.65% of the heat capacity. Half is carried by phonons that are faster than 2.3 km/s, and half by those that live longer than 0.70 ps. These medians follow whichever modes still carry the heat, so more scattering can raise them.", "By frequency, in steps of 100 cm⁻¹ from zero, the shares of the heat are 70, 15, 5, 3, 1 and 1%, with 4% above 600. By branch, counted from the lowest at each wavevector, the first 6 carry 11, 23, 13, 9, 2 and 3%, and the other 150 together 39%.", "These are the 8 modes with the largest shares of the heat on this mesh of 90 wavevectors, each with its number of equivalent wavevectors, its frequency, speed and lifetime, and their joint share: branch 2 at q = (1/3, 0, 0), ×2, 25 cm⁻¹, 2.9 km/s, 7.4 ps, 6.4%; branch 3 at q = (0, 0, 1/5), ×2, 26 cm⁻¹, 3.2 km/s, 5.2 ps, 5.0%; branch 2 at q = (0, 1/3, 1/5), ×4, 40 cm⁻¹, 3.5 km/s, 2.1 ps, 4.5%; branch 4 at q = (0, 0, 1/5), ×2, 44 cm⁻¹, 4.8 km/s, 1.9 ps, 4.2%; branch 4 at q = (1/3, 0, 0), ×2, 52 cm⁻¹, 5.2 km/s, 1.4 ps, 3.8%; branch 3 at q = (1/3, 0, 1/5), ×2, 38 cm⁻¹, 3.0 km/s, 4.6 ps, 3.3%; branch 2 at q = (1/3, 0, −1/5), ×2, 32 cm⁻¹, 3.1 km/s, 3.1 ps, 2.9%; branch 2 at q = (1/3, 1/3, −1/5), ×4, 44 cm⁻¹, 2.9 km/s, 1.6 ps, 2.1%. The modes nearest Γ also stand for the longer waves that the mesh misses, so their shares, and those of the lowest frequencies, depend on the mesh. The four-phonon rates are sampled at random, so the lifetime and share of a mode that is scattered mostly that way can be far off.", "It would be 15% higher without four-phonon scattering, the same with one isotope of each element, and the same by relaxation times, which treat every collision as resisting the flow. Tunnelling between modes gives 75% of it, or 0.70 W/(m K), which is left out of the shares of the heat above. Our own correction for the longest sound waves, which phono3py's mesh samples poorly, gives 4% of the conductivity. In grains of 100 nm, whose walls scatter every phonon, it is 0.92 W/(m K), or 99% as much. That includes 0.70 W/(m K) of tunnelling, which was calculated again with the walls' scattering added to the modes' widths. Of the heat in those grains, tunnelling aside, half is carried below 52 cm⁻¹ and nine tenths below 297, and the lowest three branches carry 45%. With tunnelling, the conductivity within such a grain is 0.95 W/(m K) along a, 0.88 along b and 0.91 along c. Tunnelling isn't calculated again for the mean values without four-phonon scattering and with one isotope of each element, but is held at 0.70 W/(m K).", "By the fitted force constants, the lowest optical mode at Γ is 25 cm⁻¹, moving the atoms mostly along b, with 43% of its kinetic energy on Sr, 28% on O and 20% on Ga (13% on Ga2); and the lowest mode of the waves that double the cell, at q = (0, 0, 1/2), is 24 cm⁻¹, moving the atoms mostly along b, with 37% of its kinetic energy on Sr, 29% on O and 24% on Ga (15% on Ga2). Under 40 cm⁻¹ the fit can be off by tens of cm⁻¹, and can hide a weak instability. A mode can be low because its atoms are heavy, so these shares needn't show which atom is held most loosely.", "At 600 K its phonons are strongly damped. Heat then also shifts their frequencies, which is left out, and can change the value by a third or more.", "A separate calculation of its harmonic spectrum, by frozen waves, found no imaginary mode at its own wavevectors.", "The remaining notes are on the crystal's structure and ground state.", "The crystal lies 19 meV per atom above another structure of this formula, one from the Materials Project in space group P2_1/c."]}, "run_times": {"this_property": ["Drawing of randomly displaced supercells: 16 s on 4 vCPUs (AMD EPYC).", "r²SCAN single point, 74 runs: from 9 s (208 atoms, 1 k-point) to 2.1 min (260 atoms, 4 k-points) on 16 vCPUs, summing to 50 min.", "r²SCAN DFPT permittivity and Born charges with their ground state (52 atoms, 18 k-points, further k-points of its own for the field's response): 54 s on 16 vCPUs (AMD EPYC).", "phono3py and FourPhonon, phonon Boltzmann transport with three-phonon scattering and randomly sampled four-phonon processes, after a fit of force constants to given forces (52 atoms, 90 three-phonon q-points): 37 min on 16 vCPUs (AMD EPYC).", "Together these used 24 vCPU-hours."]}}